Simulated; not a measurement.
{"formula": "C14H15BrN2O2", "space_group": "C2", "property": "relaxed structure and formation energy", "method": {"name": "r²SCAN+rVV10", "program": "dft", "known_error": "On molecular and organic crystals with hydrogen in our tests, none with a Hubbard U, it put 14 formation energies 0.1 eV per atom below their measured enthalpies, and made volumes 5% too small, on average. Its competing phases and elements may have used any of our builds. Put on one zero, their energies agreed within 0.13 meV per atom in nine of ten, but about one magnetic run in fifty ended in another state."}, "notes": ["The hull is built from a list of measured and predicted phases of these elements, in the same method. Most of those were relaxed by a learned potential and then loosely by DFT, which in a few left the potential's cell as it was.", "The formation energy leaves out zero-point energy, which matters with so much hydrogen, and in our tests those of compounds rich in N–H bonds lay 0.06 to 0.19 eV per atom below their measured enthalpies.", "The cohesive energy is relative to free atoms, and not to free molecules.", "An organic compound can lie far above the hull and still keep, since its bonds change only over high barriers.", "The groups are judged by their atoms' distances, and leave out bonds to metals.", "A label such as C1 counts that element's sites, in the structure's order.", "The formation energy is relative to graphite, H₂ molecules, O₂ molecules, N₂ molecules and solid Br₂.", "Our list of phases has no other structure of this formula, so none was compared.", "In a crystal of molecules, the gap in r²SCAN+rVV10 was typically 35 to 45% narrower than by G₀W₀ in our tests."], "values": {"formation_energy_eV_per_atom": -0.16, "energy_above_hull_meV_per_atom": 216, "cohesive_energy_eV_per_atom": 4.86, "band_gap_eV": 3.02, "gap_is_direct": false, "least_direct_gap_eV": 3.05, "density_g_per_cm3": 1.64, "volume_Å3_per_atom": 9.62, "magnetic_order": "none", "covalent_groups_of_non_metals_per_formula_unit": {"C14H15BrN2O2": 1}, "dimensions_of_bonding": 0, "is_polar": true, "nearest_neighbours_Å": {"H–N": 1.03, "C–H": 1.08, "C–O": 1.22, "C–C": 1.35, "C–N": 1.35, "C–Br": 1.88}, "neighbours": {"C1 and C4": "3 H at 1.09 to 1.10 Å and 1 C at 1.52 to 1.53 Å", "C2": "1 H at 1.09 Å and 3 C (1 at 1.52, 1 at 1.53 and 1 at 1.54 Å)", "C3": "1 H at 1.09 Å, 2 N at 1.45 and 1.47 Å and 1 C at 1.54 Å", "C5 and C6": "1 O at 1.22 to 1.24 Å, 1 N at 1.35 to 1.39 Å and 1 C at 1.47 to 1.49 Å", "C7": "3 C (2 at 1.40 and 1 at 1.49 Å)", "C8, C11, C12, C13 and C14": "1 H at 1.08 to 1.09 Å and 2 C at 1.39 to 1.40 Å (C–C–C 120°)", "C9": "1 H at 1.08 Å, 1 C at 1.35 Å and 1 N at 1.38 Å (C–C–N 120°)", "C10": "2 C at 1.35 and 1.47 Å (121° apart) and 1 Br at 1.88 Å", "H1, H3, H4, H5, H6, H7, H8, H9, H10, H11, H12, H13, H14 and H15": "1 C at 1.08 to 1.10 Å", "H2": "1 N at 1.03 Å, facing 1 O at 1.86 Å (N–H···O 178°)", "O1 and O2": "1 C at 1.22 to 1.24 Å", "N1": "1 H at 1.03 Å and 2 C at 1.35 and 1.45 Å (C–N–C 123°)", "N2": "3 C (1 at 1.38, 1 at 1.39 and 1 at 1.47 Å)", "Br": "1 C at 1.88 Å"}, "lowest_mixture_of_other_formulas": [{"formula": "C", "share_of_atoms": 0.382}, {"formula": "NH3·H2O", "space_group": "Pbca", "share_of_atoms": 0.206, "formation_energy_eV_per_atom": -0.675}, {"formula": "NH4Br", "space_group": "P-43m", "share_of_atoms": 0.176, "formation_energy_eV_per_atom": -0.6, "structure_is_from": "the Materials Project"}, {"formula": "CH4", "space_group": "I-43m", "share_of_atoms": 0.147, "formation_energy_eV_per_atom": -0.258, "structure_is_from": "the Materials Project"}, {"formula": "H2O", "space_group": "R-3", "share_of_atoms": 0.088, "formation_energy_eV_per_atom": -1.067, "structure_is_from": "the Materials Project"}], "energy_above_that_mixture_meV_per_atom": 216}, "structure": {"cell": {"a": 14.176, "b": 6.831, "c": 14.098, "beta": 106.59}, "sites": [["C", "4c", 0.0055, 0, 0.1288], ["C", "4c", 0.0188, 0.9974, 0.24], ["C", "4c", 0.0232, 0.2059, 0.2821], ["C", "4c", 0.0652, 0.8838, 0.7378], ["C", "4c", 0.0807, 0.4527, 0.1839], ["C", "4c", 0.1256, 0.1829, 0.4551], ["C", "4c", 0.1573, 0.5904, 0.1713], ["C", "4c", 0.1578, 0.6329, 0.0743], ["C", "4c", 0.1965, 0.2889, 0.324], ["C", "4c", 0.2092, 0.2074, 0.4137], ["C", "4c", 0.217, 0.697, 0.2502], ["C", "4c", 0.2183, 0.7799, 0.0571], ["C", "4c", 0.224, 0.3897, 0.8643], ["C", "4c", 0.225, 0.3482, 0.768], ["H", "4c", -0.0023, 0.8508, 0.1], ["H", "4c", 0.0245, 0.1932, 0.5874], ["H", "4c", 0.0451, 0.2814, 0.7544], ["H", "4c", 0.0608, 0.8833, 0.6591], ["H", "4c", 0.068, 0.0666, 0.1102], ["H", "4c", 0.0607, 0.0818, 0.9095], ["H", "4c", 0.064, 0.7321, 0.7621], ["H", "4c", 0.0884, 0.9255, 0.2778], ["H", "4c", 0.1085, 0.5534, 0.0135], ["H", "4c", 0.1359, 0.948, 0.7788], ["H", "4c", 0.1774, 0.5053, 0.8781], ["H", "4c", 0.1805, 0.4323, 0.7059], ["H", "4c", 0.2176, 0.6674, 0.3258], ["H", "4c", 0.2192, 0.813, 0.9821], ["H", "4c", 0.2576, 0.3354, 0.2979], ["O", "4c", 0.0028, 0.4576, 0.8726], ["O", "4c", 0.1351, 0.1563, 0.5441], ["N", "4c", 0.0368, 0.2094, 0.388], ["N", "4c", 0.1032, 0.3218, 0.2625], ["Br", "4c", 0.1625, 0.6646, 0.5036]], "relaxed_in": "r²SCAN+rVV10", "before_relaxation": {"source": "a measured one from the Crystallography Open Database", "space_group": "C2", "cell": {"a": 14.445, "b": 7.211, "c": 14.243, "beta": 105.99}, "sites": [["C", "4c", 0.0043, 0, 0.13], ["C", "4c", 0.0194, 0.9978, 0.2413], ["C", "4c", 0.0217, 0.195, 0.282], ["C", "4c", 0.0598, 0.8844, 0.7348], ["C", "4c", 0.074, 0.4392, 0.187], ["C", "4c", 0.123, 0.1751, 0.4517], ["C", "4c", 0.1487, 0.5698, 0.1733], ["C", "4c", 0.151, 0.6047, 0.078], ["C", "4c", 0.191, 0.2771, 0.3211], ["C", "4c", 0.204, 0.2002, 0.4082], ["C", "4c", 0.208, 0.6708, 0.2497], ["C", "4c", 0.2125, 0.7401, 0.0603], ["C", "4c", 0.231, 0.3442, 0.8636], ["C", "4c", 0.2334, 0.3104, 0.7689], ["H", "4c", 0.0058, 0.8753, 0.1069], ["H", "4c", 0.01, 0.1947, 0.583], ["H", "4c", 0.0403, 0.254, 0.7489], ["H", "4c", 0.0488, 0.8787, 0.6652], ["H", "4c", 0.0546, 0.071, 0.115], ["H", "4c", 0.057, 0.0551, 0.9013], ["H", "4c", 0.0596, 0.7612, 0.7602], ["H", "4c", 0.0813, 0.9383, 0.272], ["H", "4c", 0.1117, 0.5378, 0.0264], ["H", "4c", 0.121, 0.9416, 0.7638], ["H", "4c", 0.1914, 0.437, 0.8762], ["H", "4c", 0.1958, 0.3808, 0.7178], ["H", "4c", 0.2083, 0.6446, 0.3137], ["H", "4c", 0.2158, 0.761, 0.9968], ["H", "4c", 0.24, 0.2967, 0.293], ["O", "4c", 0.0083, 0.4483, 0.8655], ["O", "4c", 0.1344, 0.1497, 0.5399], ["N", "4c", 0.0359, 0.1968, 0.3875], ["N", "4c", 0.0978, 0.3093, 0.2619], ["Br", "4c", 0.1704, 0.6526, 0.5135]]}}, "measured": ["Measured at an unlisted temperature: a = 14.445 Å, b = 7.211 Å, c = 14.243 Å and β = 105.99° (Journal of Organic Chemistry, 2007; COD 4023953). The relaxed volume is 8.3% smaller. In the measured cell, the relaxed fractional coordinates put every atom but H within 0.24 Å of its measured place, and every H within 0.44 Å. A measured place of H is often rough, above all where it was found with X-rays, which hardly see H and put it too near the atom that it is bonded to."], "notes_on_the_results": {"notes": ["DFT reaches this structure both by itself and after a learned potential has taken the relaxation's first steps. No distortion of lower symmetry was looked for, except any that an order of spins or orbitals brings, so the crystal may be unstable against one.", "Its volume ends 8% smaller than in the measured structure from which it began. The calculation leaves out thermal and zero-point expansion.", "The strongest bonds, judged by their lengths, form separate C₁₄H₁₅O₂N₂Br groups, and the shortest contact between those is H–O at 1.86 Å. Between atoms other than H it is O–N at 2.88 Å.", "No moments survive from a start with parallel spins.", "The band gap is indirect, from Γ to the zone-boundary point k = (0.5, 0.5, 0). The least direct gap lies at Γ. Here k is in the reciprocal axes of the conventional cell."]}, "run_times": {"relaxation_and_ground_state": ["The learned potential PET-MAD, first guess at the structure, which DFT may not use (68 atoms): 35 s on 4 vCPUs (Intel Xeon).", "r²SCAN+rVV10 single point, 2 runs (68 atoms, 15 k-points, spin-polarised): 31 s each on 16 vCPUs (Intel Xeon).", "r²SCAN+rVV10 relaxation, 4 runs (68 atoms): from 23 s (15 k-points, 4 steps) to 81 s (15 k-points, 14 steps) on 16 vCPUs (Intel Xeon), summing to 3.8 min.", "r²SCAN+rVV10 single point with band energies, 2 runs (68 atoms, 25 k-points): 21 s (bands at 30 k-points) and 31 s (bands at 56 k-points) on 16 vCPUs (Intel Xeon).", "Together these used 94 vCPU-minutes."]}}